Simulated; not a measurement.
{"formula": "Pt8In2As", "space_group": "P4/mmm", "property": "electric field gradients and quadrupole couplings", "method": {"name": "r²SCAN", "program": "dft", "known_error": "In our tests on 74 crystals, 83 quadrupole couplings of various elements lay typically 10% from the measured ones, and within 25% four times in five, though small ones can be far off."}, "notes": ["The gradients are for atoms at rest. Vzz is the tensor's principal value of largest size. A coupling is the size of eQVzz/h, for the isotope's tabulated quadrupole moment Q (Stone, IAEA, INDC(NDS)-0833, 2021). A site's number counts its element's sites in the structure's order.", "Spin–orbit coupling is left out, which can move the gradients at and beside Pt and In. In our tests it moved some heavy elements' by next to nothing, and Bi's in Bi₂Se₃ by over half."], "caution": "Some of these results are doubtful; see the notes after them.", "structure": {"cell": {"a": 4.008, "c": 11.182}, "sites": [["Pt", "2e", 0, 0.5, 0.5], ["Pt", "2g", 0, 0, 0.3206], ["Pt", "4i", 0, 0.5, 0.1373], ["In", "2h", 0.5, 0.5, 0.3194], ["As", "1a", 0, 0, 0]], "relaxed_in": "r²SCAN", "starting_structure": "a calculated one from the Materials Project"}, "values": {"sites": {"Pt1": {"Vzz_1e21_V_per_m2": null}, "Pt2": {"Vzz_1e21_V_per_m2": null}, "Pt3": {"Vzz_1e21_V_per_m2": null}, "In": {"Vzz_1e21_V_per_m2": -0.05, "asymmetry": 0.0, "isotope": "115In", "quadrupole_coupling_size_MHz": 0.958, "highest_NQR_line_MHz": 0.16}, "As": {"Vzz_1e21_V_per_m2": 2.38, "asymmetry": 0.0, "Vzz_axis": "along c", "isotope": "75As", "quadrupole_coupling_size_MHz": 17.9, "highest_NQR_line_MHz": 8.95}}}, "ground_state": {"method": "r²SCAN", "program": "dft", "energy_above_hull_meV_per_atom": 0, "magnetic_order": "none"}, "notes_on_the_results": {"notes": ["In 10²¹ V/m², Vzz comes out as −9.82 (asymmetry 0.26) at Pt1, −9.77 (asymmetry 0.00) at Pt2 and +6.18 (asymmetry 0.37) at Pt3. That isn't given as a value, since it's what is left of large parts that cancel, on which our codes have disagreed.", "By Löwdin's projections, As's p orbital along the axis of Vzz holds 1.17 electrons, and the two across it 1.19 each on average. These counts move charge from anions to cations, so they compare only between sites with like neighbours, and to about 0.03 electron. In our tests an imbalance of under 0.2 electron followed the gradient poorly.", "At In, a coarser mesh of k-points may change the gradient by up to a quarter, or by 0.04 × 10²¹ V/m² where it is small."]}, "run_times": {"this_property": ["r²SCAN single point with electric field gradients (11 atoms, 968 k-points): 16 s on 16 vCPUs (Intel Xeon).", "r²SCAN single point with electric field gradients (11 atoms, 486 k-points): 17 s on 4 vCPUs (AMD EPYC).", "r²SCAN single point (11 atoms, 486 k-points): 22 s on 4 vCPUs (AMD EPYC).", "Together these used 6.9 vCPU-minutes."]}}